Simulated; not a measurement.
{"formula": "Ti4Nb2In3C3", "space_group": "C2/c", "property": "orbital make-up of the electronic states", "method": {"name": "r²SCAN, with Löwdin's projections of the states", "program": "our DFT code", "known_error": "In our tests on 61 crystals, our DFT code and VASP agreed within 0.05 eV on a centre and 1 point on a share nine times in ten, but another choice of orbitals often changes a share by 10 to 60% of itself, and typically moves a centre by 0.1 eV, or by 0.3 for an early metal's d and 0.7 for a metal's p."}, "notes": ["Our DFT code projects the states on free atoms' orbitals, made orthogonal by Löwdin's method, and our own script averages over energy, so counts and shares are approximate.", "A shell's centre is the mean energy of the middle 80% of its filled states, over all its element's atoms, and its marks are the means around their 10% and 90% points. Its count includes its share of the bonds, so a formally empty shell has one too.", "Energies are from the Fermi level, and states are counted down to −17 eV. A shell may have gaps between its marks, so its centre is a mean and needn't be a level. Weight in a distant band can pull a mark far out, and the centre too.", "Densities of states are of both spins, and are converged to about 5%, except beside narrow peaks and in dips. Those at the Fermi level are averaged over about 0.1 eV, so beside a steep edge they take in its tail.", "The rest of the states lies in shells that aren't named, such as most elements' outer s, or in no orbital, as between the atoms. Most metals' empty p shells aren't projected on, so their neighbours' counts and shares take in part of that weight.", "These states are calculated without spin–orbit coupling, which would split In 5p."], "structure": {"cell": {"a": 9.468, "b": 5.469, "c": 14.515, "beta": 102.54}, "sites": [["Ti", "8f", 0.1098, 0.0811, 0.0795], ["Ti", "8f", 0.2225, 0.0846, 0.4204], ["Nb", "8f", 0.0575, 0.4158, 0.9194], ["In", "4e", 0, 0.9205, 0.25], ["In", "8f", 0.1686, 0.4142, 0.2497], ["C", "4c", 0.25, 0.25, 0], ["C", "8f", 0.0844, 0.2465, 0.5]], "relaxed_in": "r²SCAN", "starting_structure": "a calculated one from the Open Quantum Materials Database"}, "values": {"filled_shells": {"Ti 3d": {"electrons_per_atom": 2.8, "centre_eV": -2.44, "lower_mark_eV": -6.5, "upper_mark_eV": -0.5}, "Nb 4d": {"electrons_per_atom": 4.1, "centre_eV": -3.08, "lower_mark_eV": null, "upper_mark_eV": -0.8}, "In 5s": {"electrons_per_atom": 1.1, "centre_eV": -5.72, "lower_mark_eV": -8.7, "upper_mark_eV": -2.3}, "In 5p": {"electrons_per_atom": 2.3, "centre_eV": -3.06, "lower_mark_eV": null, "upper_mark_eV": -1.1}, "C 2p": {"electrons_per_atom": 3.3, "centre_eV": -4.06, "lower_mark_eV": -5.4, "upper_mark_eV": -2.9}}, "states_at_the_fermi_level_per_eV_per_atom": 0.43, "mean_states_per_eV_per_atom_in_ranges_from_the_fermi_level": {"−1.5 to 0 eV": 0.46, "−0.3 to 0 eV": 0.33, "0 to 0.3 eV": 0.51, "0 to 1.5 eV": 0.64}, "shares_at_the_fermi_level_percent": {"Ti 3d": 59, "Nb 4d": 28, "In 5p": 6, "C 2p": 2, "In 5s": 1, "the rest": 4}, "states_at_the_fermi_level_per_eV_per_atom_of_its_element": {"Ti 3d": 0.76, "Nb 4d": 0.73, "In 5s": 0.014, "In 5p": 0.11, "C 2p": 0.031}}, "ground_state": {"method": "r²SCAN", "program": "our DFT code", "energy_above_hull_meV_per_atom": 4, "magnetic_order": "none"}, "notes_on_the_results": {"notes": ["Part of Nb 4d lies far down, among the s bands, which pull its lower mark down to −7.7 eV, so that isn't given as a value.", "Part of In 5p lies far down, among the s bands, which pull its lower mark down to −7.3 eV, so that isn't given as a value.", "Within 1.5 eV of the Fermi level the density of states, per eV and atom and averaged over about 0.1 eV, is highest (0.98) at −1.45 eV. It stays above half of that from −2.23 to −0.98 eV, which reaches beyond those 1.5 eV. Within 1.5 eV of the Fermi level it is lowest (0.26) at −0.65 eV."]}, "run_times": {"this_property": ["Our DFT code, r²SCAN single point with density of states (24 atoms, 192 k-points, 980-point k-mesh for the density of states): 75 s on 16 vCPUs (AMD EPYC)."]}}